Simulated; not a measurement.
{"formula": "Cs2PtU3O12", "space_group": "R-3m", "property": "band gap", "method": {"name": "HSE06, without phonons or spin–orbit coupling, but for the values that name the coupling", "program": "dft", "known_error": "In our three tests on gaps that end in an empty f level, HSE06 without spin–orbit coupling lay 0 to 1.1 eV above the measured optical gap."}, "notes": ["If this gap lies between the filled and the empty d levels of Pt, excitations within that shell can absorb light far below it.", "The change that spin–orbit coupling makes to the gap is from HSE06 made self-consistent with it.", "Coordinates of k are in the reciprocal axes of the conventional cell."], "values": {"band_gap_eV": 2.97, "gap_type": "direct", "valence_top_at": "zone-boundary point k = (0, 0, 1.5)", "conduction_bottom_at": "zone-boundary point k = (0, 0, 1.5)", "least_direct_gap_eV": 2.97, "band_gap_with_spin_orbit_eV": 2.75, "gap_type_with_spin_orbit": "indirect, but nearly direct", "least_direct_gap_with_spin_orbit_eV": 2.77}, "structure": {"cell": {"a": 7.887, "c": 18.059}, "sites": [["Cs", "6c", 0, 0, 0.3716], ["Pt", "3a", 0, 0, 0], ["U", "9d", 0.5, 0, 0.5], ["O", "18h", 0.1201, 0.8799, 0.9385], ["O", "18h", 0.1267, 0.8733, 0.194]], "relaxed_in": "r²SCAN", "starting_structure": "a calculated one from the Alexandria database"}, "ground_state": {"method": "r²SCAN", "program": "dft", "energy_above_hull_meV_per_atom": 0, "band_gap_eV": 1.49, "band_gap_with_spin_orbit_eV": 1.25, "magnetic_order": "none"}, "run_times": {"this_property": ["HSE06 single point (18 atoms, 4×4×4 k-mesh): 48 s on 16 vCPUs (AMD EPYC).", "HSE06 single point with band energies (18 atoms, 16 k-points, bands at 1 k-point): 47 s on 16 vCPUs (Intel Xeon).", "HSE06+SOC single point with band energies (18 atoms, 16 k-points, bands at 1 k-point): 4.7 min on 32 vCPUs (Intel Xeon).", "Together these used 2.9 vCPU-hours."]}}